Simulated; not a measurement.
{"title": "The resistivity that dilute Ge adds to Ni2Si", "method": "Plane-wave PAW DFT in our DFT code, at 570 eV with a Fermi–Dirac smearing of 0.1 eV. In a small cell of 72 sites, r²SCAN relaxed each defect from one or more shaken starts with no symmetry, and the lowest end was searched for lower electronic and magnetic states in each functional but LAK, which is run without spin, and only where r²SCAN finds no moment. A moment that gains under 0.01 eV is dropped. That form, and up to two within 0.2 eV of it, were then relaxed with their symmetry held in a large cell of 192 sites at the crystal's own lattice, which chose between them. The resistivity is that of a lone defect in the infinite metal, to all orders in the large cell's self-consistent potential (on 3×3×3 k-points), and is averaged over its equivalent sites and orientations. One at.% is one defect for each 100 of the crystal's atoms. PBEsol, RPBE and LAK take the same structure, scaled to their own volume of the crystal. It's the cold, dilute limit, with no phonons, clusters or Kondo effect, and with no spin–orbit coupling unless that is named.", "our tests": "In our r²SCAN tests on about ten symmetric defects in six good metals, a denser mesh or a smearing of 0.04 eV changed the resistivity by at most 2%, and a cell of half the size by at most 4% (or 5% for one very weak scatterer). On 28 impurities' places, about twice as many fresh starts of the same kinds found nothing lower by more than about 0.01 eV, but other kinds of start often did. The functionals' spread is no bound on the error. Where H, B, C, N, O, F, P, S, Cl or Ar stands for a host atom, it was also searched from farther off that site. That found a lower form or pair at about one site in five, as their records say. Other guests had that search only in a few roomy hosts. About 600 of the searched sites also had a wider search in VASP, which led to a still lower form or pair at about 4% of them, so some of the rest probably have one too.", "lab check": "This method passed its lab check on elemental metals. The main method differed from the measured residual resistivities of 67 solutes and vacancies, in 12 elemental metals, by 30% on average, where our limit for passing is 35%. The 6 vacancies were off by a factor of 1.6 on average (5 too high), and the 12 solutes in cobalt by a factor of 1.6 on average (11 too low). The worst was a magnetic solute, too low by a factor of 4.9 in r²SCAN, but within a quarter in three other functionals. The main method differed from 6 less certain values, among them Ru's only two, by a factor of 2.3 on average. We found no measurement for Rh, Ir or a compound.", "host": {"formula": "Ni2Si", "structure": "δ phase", "space group": "Pnma (62)", "a, b and c in r²SCAN, Å": [4.929, 3.699, 7.012]}, "defects": [{"defect": "Ge on the Si site", "the added resistivity in the dilute limit, in µΩ·cm per at.%, as a mean over directions": {"r²SCAN": 0.372, "PBEsol": 0.362, "RPBE": 0.351, "LAK": 0.397}, "the methods' range, as % of their mean": 12, "that resistivity along each axis, in r²SCAN": {"a": 0.363, "b": 0.354, "c": 0.4}, "that resistivity from the small cell, in r²SCAN": {"relaxed": 0.35, "with the host's atoms left on their sites": 0.057}, "the relaxed defect, in r²SCAN": {"nearest atoms' distances from it, Å (and those of their sites in the perfect crystal)": ["2 Ni at 2.33 (2.29)", "1 Ni at 2.33 (2.30)", "1 Ni at 2.36 (2.29)", "2 Ni at 2.37 (2.33)", "1 Ni at 2.42 (2.39)", "2 Ni at 2.57 (2.55)", "1 Ni at 2.71 (2.69)"], "largest move of a host atom, Å": 0.07, "swelling of the crystal at a fixed number of sites, Å³, from the stress": 2.7, "Bader charge, e": 0.17, "host atoms' median Bader charges, e": {"Si": 0.56}}, "search": {"starts": 1}}, {"defect": "Ge on the Ni site 4c (number 1)", "the added resistivity in the dilute limit, in µΩ·cm per at.%, as a mean over directions": {"r²SCAN": 20.5, "PBEsol": 20.6, "RPBE": 20.7, "LAK": 21.2}, "the methods' range, as % of their mean": 3, "that resistivity along each axis, in r²SCAN": {"a": 20.2, "b": 18.1, "c": 23.2}, "that resistivity from the small cell, in r²SCAN": {"relaxed": 20.0, "with the host's atoms left on their sites": 23.8}, "the relaxed defect, in r²SCAN": {"nearest atoms' distances from it, Å (and those of their sites in the perfect crystal)": ["1 Ni at 2.38 (2.35)", "1 Ni at 2.44 (2.48)", "1 Ni at 2.47 (2.51)", "2 Ni at 2.52 (2.63)", "2 Si at 2.52 (2.39)", "2 Ni at 2.55 (2.57)", "2 Si at 2.63 (2.44)", "1 Si at 2.74 (2.59)", "1 Ni at 2.78 (2.78)"], "largest move of a host atom, Å": 0.2, "distance from the site's middle, Å": 0.21, "swelling of the crystal at a fixed number of sites, Å³, from the stress": 6.2, "Bader charge, e": 0.08, "host atoms' median Bader charges, e": {"Si": 0.56}}, "search": {"starts": 1}}, {"defect": "Ge on the Ni site 4c (number 2)", "the added resistivity in the dilute limit, in µΩ·cm per at.%, as a mean over directions": {"r²SCAN": 19.4, "PBEsol": 19.5, "RPBE": 19.7, "LAK": 20.1}, "the methods' range, as % of their mean": 4, "that resistivity along each axis, in r²SCAN": {"a": 15.9, "b": 20.3, "c": 21.9}, "that resistivity from the small cell, in r²SCAN": {"relaxed": 19.1, "with the host's atoms left on their sites": 27.3}, "the relaxed defect, in r²SCAN": {"nearest atoms' distances from it, Å (and those of their sites in the perfect crystal)": ["1 Ni at 2.49 (2.53)", "1 Si at 2.49 (2.31)", "2 Si at 2.49 (2.32)", "1 Si at 2.50 (2.22)", "2 Ni at 2.51 (2.60)", "2 Ni at 2.53 (2.58)", "1 Ni at 2.60 (2.68)", "2 Ni at 2.66 (2.66)", "1 Si at 2.94 (2.77)"], "largest move of a host atom, Å": 0.29, "distance from the site's middle, Å": 0.09, "swelling of the crystal at a fixed number of sites, Å³, from the stress": 6.7, "Bader charge, e": -0.05, "host atoms' median Bader charges, e": {"Si": 0.56}}, "search": {"starts": 1}}], "where it sits": {"about": "Each place's energy over the lowest one's, in eV, with any host atom that it replaces returned to the crystal. Vibrations are left out, and this doesn't say how much dissolves. The energies depend on the host's chemical potentials, and are given at the two outer bounds, where one of its own point defects costs nothing. A compound that forms a second phase first can stop an eV or more short of either. A functional is left out if those defects lack it, or if in it they would form by themselves. A place that is lowest at both bounds is lowest at any composition, and otherwise these don't settle it.", "at the bound that is rich in Ni": {"on the Si site": {"r²SCAN": 0.0, "PBEsol": 0.0, "RPBE": 0.0}, "on the Ni site 4c (number 1)": {"r²SCAN": 3.43, "PBEsol": 3.29, "RPBE": 3.07}, "on the Ni site 4c (number 2)": {"r²SCAN": 3.61, "PBEsol": 3.5, "RPBE": 3.22}}, "at the bound that is rich in Si": {"on the Si site": {"r²SCAN": 0.0, "PBEsol": 0.0, "RPBE": 0.0}, "on the Ni site 4c (number 1)": {"r²SCAN": 0.08, "PBEsol": 0.03, "RPBE": 0.0}, "on the Ni site 4c (number 2)": {"r²SCAN": 0.25, "PBEsol": 0.24, "RPBE": 0.16}}, "halfway between those": {"on the Si site": {"r²SCAN": 0.0, "PBEsol": 0.0, "RPBE": 0.0}, "on the Ni site 4c (number 1)": {"r²SCAN": 1.76, "PBEsol": 1.66, "RPBE": 1.53}, "on the Ni site 4c (number 2)": {"r²SCAN": 1.93, "PBEsol": 1.87, "RPBE": 1.69}}}, "series": ["The resistivity of Ge in place of an atom in conductors for wiring", "The resistivity of foreign atoms on the Si site of Ni2Si", "The resistivity of foreign atoms on the Ni site 4c (number 1) of Ni2Si", "The resistivity of foreign atoms on the Ni site 4c (number 2) of Ni2Si"], "structures, in r²SCAN": {"crystal": {"primitive vectors, Å": [[0.0, -3.699, 0.0], [-4.9287, 0.0, 0.0], [0.0, 0.0, -7.0117]], "atoms, Å": ["Si -1.0332 -2.7742 -6.2098", "Si -3.8955 -0.9247 -0.8019", "Si -3.4975 -2.7742 -4.3077", "Si -1.4312 -0.9247 -2.7039", "Ni -0.2097 -2.7742 -1.4455", "Ni -4.719 -0.9247 -5.5661", "Ni -2.6741 -2.7742 -2.0603", "Ni -2.2546 -0.9247 -4.9514", "Ni -0.8422 -2.7742 -3.9257", "Ni -4.0865 -0.9247 -3.086", "Ni -3.3066 -2.7742 -6.5918", "Ni -1.6221 -0.9247 -0.4198"], "supercell, in primitive vectors": [[0, 0, 2], [2, 2, 1], [-2, 2, -1]]}, "Ge on the Si site": {"place in the crystal, Å": [-1.033, -2.774, -6.21], "nearest atoms, from there": ["Ge -0.01 0 -0.005", "Ni 0.199 0 2.321", "Ni -0.614 -1.883 -1.243", "Ni -0.614 1.883 -1.243", "Ni 1.263 -1.889 0.644", "Ni 1.263 1.889 0.644", "Ni -2.343 0 -0.387", "Ni 0.833 0 -2.275", "Ni -1.229 -1.867 1.277", "Ni -1.229 1.867 1.277", "Ni 2.675 0 -0.381", "Si -2.468 0 1.91", "Si 2.474 0 1.906", "Si 2.079 -1.852 -1.607", "Si 2.079 1.852 -1.607", "Ni -1.644 0 -2.86", "Si -0.013 -3.706 0.005", "Si -0.013 3.706 0.005", "Si -2.883 -1.856 -1.603", "Si -2.883 1.856 -1.603", "Si -0.401 -1.851 -3.513", "Si -0.401 1.851 -3.513", "Si -0.393 -1.855 3.513", "Si -0.393 1.855 3.513", "Ni 1.881 -1.85 3.126", "Ni 1.881 1.85 3.126"]}, "Ge on the Ni site 4c (number 1)": {"place in the crystal, Å": [-0.21, -2.774, -1.446], "nearest atoms, from there": ["Ge -0.012 0 -0.213", "Ni -1.313 -1.793 0.993", "Ni -1.313 1.793 0.993", "Si 1.299 -1.95 0.703", "Si 1.299 1.95 0.703", "Ni -2.42 0 -0.607", "Ni 2.43 0 -0.604", "Si -0.862 0 2.391", "Ni -0.692 0 -2.494", "Ni 1.84 0 1.854", "Ni 1.01 -1.866 -1.619", "Ni 1.01 1.866 -1.619", "Si -1.352 -1.95 -1.368", "Si -1.352 1.95 -1.368", "Si 1.622 0 -2.879", "Ni 0.43 -1.851 2.887", "Ni 0.43 1.851 2.887", "Ni -3.09 0 1.858", "Ni 0 -3.715 -0.008", "Ni 0 3.715 -0.008", "Ni 3.542 -1.856 1.033", "Ni 3.542 1.856 1.033", "Si -3.637 -1.855 0.646", "Si -3.637 1.855 0.646", "Si 3.696 -1.85 -1.254", "Si 3.696 1.85 -1.254", "Si -3.266 0 -2.874"]}, "Ge on the Ni site 4c (number 2)": {"place in the crystal, Å": [-0.842, -2.774, -3.926], "nearest atoms, from there": ["Ge 0.09 0 0.005", "Ni -1.391 -1.774 -0.981", "Ni -1.391 1.774 -0.981", "Si -0.673 -1.979 1.309", "Si -0.673 1.979 1.309", "Si -0.14 0 -2.476", "Ni 0.615 0 2.437", "Ni -1.809 0 1.785", "Ni 1.654 -1.816 0.814", "Ni 1.654 1.816 0.814", "Si 2.564 0 -0.374", "Ni 1.041 -1.843 -1.654", "Ni 1.041 1.843 -1.654", "Si -2.819 0 -0.43", "Ni 2.435 0 -2.679", "Ni -2.447 0 -2.672", "Ni 3.111 0 1.898", "Ni -0.028 -3.712 0.005", "Ni -0.028 3.712 0.005", "Ni -3.228 -1.861 0.839", "Ni -3.228 1.861 0.839", "Ni -0.782 -1.88 -3.514", "Ni -0.782 1.88 -3.514", "Ni -0.775 -1.849 3.541", "Ni -0.775 1.849 3.541", "Si 1.863 -1.85 3.112", "Si 1.863 1.85 3.112"]}}, "run_times": ["r²SCAN relaxation of the perfect crystal in our DFT code (12 atoms): 24 s on 8 vCPUs (AMD EPYC).", "r²SCAN relaxations from several starts, without symmetry, in our DFT code, 3 runs (72 atoms): 555 to 838 s each on 16 vCPUs (AMD EPYC 9755, Intel Xeon 6975P-C).", "r²SCAN search for lower electronic states in our DFT code, 3 runs (72 atoms): 909 to 1,811 s each on 16 vCPUs (AMD EPYC 9755, Intel Xeon, Intel Xeon 6975P-C).", "PBEsol stresses of the perfect crystal, for its volume, in our DFT code (12 atoms): 58 s on 8 vCPUs (AMD EPYC).", "PBEsol search for lower electronic states in our DFT code, in which at least one calculation stopped for want of memory: 630 s on 16 vCPUs (AMD EPYC 9755).", "PBEsol search for lower electronic states in our DFT code (72 atoms): 24 s on one H100.", "RPBE stresses of the perfect crystal, for its volume, in our DFT code (12 atoms): 58 s on 8 vCPUs (AMD EPYC).", "RPBE search for lower electronic states in our DFT code, 2 runs (72 atoms): 280 to 887 s each on 16 vCPUs (AMD EPYC, Intel Xeon).", "r²SCAN relaxation in our DFT code, 3 runs (192 atoms): 405 to 616 s each on 16 vCPUs (AMD EPYC, Intel Xeon 6975P-C).", "r²SCAN residual resistivity in our DFT code, 9 runs (72 to 192 atoms): 365 to 703 s each on 16 vCPUs (Intel Xeon, Intel Xeon 6975P-C).", "PBEsol residual resistivity in our DFT code, 3 runs (192 atoms): 264 to 440 s each on 16 vCPUs (AMD EPYC, Intel Xeon).", "RPBE residual resistivity in our DFT code, 3 runs (192 atoms): 491 to 762 s each on 16 vCPUs (AMD EPYC 9755, Intel Xeon, Intel Xeon 6975P-C).", "LAK stresses of the perfect crystal, for its volume, in our DFT code (12 atoms): 73 s on 8 vCPUs (AMD EPYC).", "LAK residual resistivity in our DFT code, 3 runs (192 atoms): 574 to 1,061 s each on 16 vCPUs (Intel Xeon, Intel Xeon 6975P-C, Intel Xeon Platinum 8488C).", "r²SCAN single point on the perfect supercell in our DFT code, 2 runs (72 to 192 atoms): 26 to 31 s each on 16 vCPUs (AMD EPYC).", "PBEsol single point on the perfect supercell in our DFT code (192 atoms): 29 s on 16 vCPUs (AMD EPYC).", "RPBE single point on the perfect supercell in our DFT code (192 atoms): 29 s on 16 vCPUs (AMD EPYC).", "r²SCAN stresses of the perfect crystal, for its volume, in our DFT code (12 atoms): 62 s on 8 vCPUs (AMD EPYC).", "PBEsol search for lower electronic states in our DFT code, 2 runs (72 atoms): 477 to 871 s each on 16 vCPUs (Intel Xeon).", "RPBE search for lower electronic states in our DFT code, in which at least one calculation stopped for want of memory: 443 s on 16 vCPUs (Intel Xeon 6975P-C).", "RPBE search for lower electronic states in our DFT code (72 atoms): 21 s on one H100."]}